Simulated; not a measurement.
{"formula": "C18H10Cl2N2O2", "space_group": "P-1", "property": "electric field gradients and quadrupole couplings", "method": {"name": "r²SCAN+rVV10", "program": "dft", "known_error": "In our tests on 74 crystals, 83 quadrupole couplings of various elements lay typically 10% from the measured ones, and within 25% four times in five, though small ones can be far off."}, "notes": ["The gradients are for atoms at rest. Vzz is the tensor's principal value of largest size. A coupling is the size of eQVzz/h, for the isotope's tabulated quadrupole moment Q (Stone, IAEA, INDC(NDS)-0833, 2021). A site's number counts its element's sites in the structure's order.", "Our tests had no ²H, and no ¹⁴N in a molecule. Where water or a CH₃, NH₃ or NH₄ group turns, a measured coupling is an average, and can be far smaller."], "caution": "Some of these results are doubtful; see the notes after them.", "values": {"sites": {"C1": {"Vzz_1e21_V_per_m2": 2.73, "asymmetry": 0.26}, "C2": {"Vzz_1e21_V_per_m2": 2.82, "asymmetry": 0.25}, "C3": {"Vzz_1e21_V_per_m2": -3.6, "asymmetry": 0.72}, "C4": {"Vzz_1e21_V_per_m2": 3.15, "asymmetry": 0.08}, "C5": {"Vzz_1e21_V_per_m2": 2.66, "asymmetry": 0.87}, "C6": {"Vzz_1e21_V_per_m2": 2.21, "asymmetry": 0.61}, "C7": {"Vzz_1e21_V_per_m2": 3.03, "asymmetry": 0.2}, "C8": {"Vzz_1e21_V_per_m2": -0.57, "asymmetry": 0.55}, "C9": {"Vzz_1e21_V_per_m2": -2.81, "asymmetry": 0.71}, "H1": {"Vzz_1e21_V_per_m2": 2.69, "asymmetry": 0.09, "isotope": "2H", "quadrupole_coupling_size_MHz": 0.186, "highest_NQR_line_MHz": 0.143}, "H2": {"Vzz_1e21_V_per_m2": 2.87, "asymmetry": 0.06, "isotope": "2H", "quadrupole_coupling_size_MHz": 0.198, "highest_NQR_line_MHz": 0.152}, "H3": {"Vzz_1e21_V_per_m2": 2.87, "asymmetry": 0.06, "isotope": "2H", "quadrupole_coupling_size_MHz": 0.198, "highest_NQR_line_MHz": 0.152}, "H4": {"Vzz_1e21_V_per_m2": 2.73, "asymmetry": 0.2, "isotope": "2H", "quadrupole_coupling_size_MHz": 0.189, "highest_NQR_line_MHz": 0.151}, "H5": {"Vzz_1e21_V_per_m2": 2.83, "asymmetry": 0.1, "isotope": "2H", "quadrupole_coupling_size_MHz": 0.196, "highest_NQR_line_MHz": 0.152}, "O": {"Vzz_1e21_V_per_m2": -13.6, "asymmetry": 0.45, "isotope": "17O", "quadrupole_coupling_size_MHz": 8.41, "highest_NQR_line_MHz": 2.43}, "N": {"Vzz_1e21_V_per_m2": -5.94, "asymmetry": 0.47, "isotope": "14N", "quadrupole_coupling_size_MHz": 2.94, "highest_NQR_line_MHz": 2.55}, "Cl": {"Vzz_1e21_V_per_m2": 34.6, "asymmetry": 0.1, "Vzz_axis": "towards a neighbouring C", "isotope": "35Cl", "quadrupole_coupling_size_MHz": 68.4, "highest_NQR_line_MHz": 34.3}}}, "structure": {"cell": {"a": 3.686, "b": 6.735, "c": 14.34, "alpha": 99.08, "beta": 96.95, "gamma": 97.33}, "sites": [["C", "2i", 0.0595, 0.4294, 0.2467], ["C", "2i", 0.0732, 0.3924, 0.8849], ["C", "2i", 0.0999, 0.5683, 0.8454], ["C", "2i", 0.1249, 0.7858, 0.1698], ["C", "2i", 0.2099, 0.2601, 0.4576], ["C", "2i", 0.2606, 0.6103, 0.3012], ["C", "2i", 0.2938, 0.7885, 0.2617], ["C", "2i", 0.3903, 0.4617, 0.4547], ["C", "2i", 0.4263, 0.6095, 0.3977], ["H", "2i", 0.0289, 0.2911, 0.2766], ["H", "2i", 0.146, 0.9239, 0.1399], ["H", "2i", 0.2064, 0.3937, 0.9566], ["H", "2i", 0.2351, 0.0963, 0.5723], ["H", "2i", 0.4469, 0.9294, 0.3026], ["O", "2i", 0.012, 0.866, 0.6012], ["N", "2i", 0.3391, 0.2256, 0.5486], ["Cl", "2i", 0.3429, 0.7927, 0.9142]], "relaxed_in": "r²SCAN+rVV10", "starting_structure": "a measured one from the Crystallography Open Database"}, "ground_state": {"method": "r²SCAN+rVV10", "program": "dft", "energy_above_hull_meV_per_atom": 276, "magnetic_order": "none"}, "notes_on_the_results": {"notes": ["By Löwdin's projections, Cl's p orbital along the axis of Vzz holds 1.28 electrons, and the two across it 1.94 each on average. These counts move charge from anions to cations, so they compare only between sites with like neighbours, and to about 0.03 electron. In our tests such counts followed large changes of a gradient, but not always those of about 10%.", "Where the asymmetry is near 1, Vzz's sign and axis say little.", "The remaining notes are on the crystal's structure and ground state.", "In our tests on crystals of molecules, so narrow a gap in r²SCAN+rVV10 was typically 25 to 40% narrower than HSE06's, which may itself be too narrow."]}, "run_times": {"this_property": ["r²SCAN+rVV10 single point with electric field gradients (34 atoms, 120 k-points): 16 s on 16 vCPUs (AMD EPYC).", "r²SCAN+rVV10 single point (34 atoms, 120 k-points): 17 s on 16 vCPUs (AMD EPYC).", "Together these used 8.8 vCPU-minutes."]}}